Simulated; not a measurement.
{"formula": "TaMnCoGa", "space_group": "F-43m", "property": "spin–orbit splittings at the band edges", "method": {"name": "r²SCAN with spin–orbit coupling", "program": "dft", "known_error": "In our tests on 11 semiconductors with no atom heavier than tellurium, r²SCAN's split-off energies were typically 5% under the measured ones (in Carrier and Wei, arXiv:cond-mat/0403409), while its gaps are usually too narrow, and its spin splittings have had only one test against measurement (Sakano et al., arXiv:1205.3005)."}, "notes": ["The bands, and so the gap, were made self-consistent with spin–orbit coupling, with no atom moved.", "The remaining notes are on the crystal's structure and ground state.", "r²SCAN puts the magnetic metals Cr, Fe and Co too low in energy beside many of their compounds, so one that has been made can seem unstable, most of all where that element is among its competing phases.", "In an intermetallic compound, boride, carbide or silicide of a transition metal, the gap in r²SCAN can be too wide as well as too narrow."], "structure": {"cell": {"a": 5.894}, "sites": [["Ta", "4a", 0, 0, 0], ["Mn", "4c", 0.25, 0.25, 0.25], ["Co", "4d", 0.75, 0.75, 0.75], ["Ga", "4b", 0.5, 0.5, 0.5]], "relaxed_in": "r²SCAN", "starting_structure": "a calculated one from the Open Quantum Materials Database"}, "values": {"r²SCAN_gap_without_the_coupling_eV": 0.19, "r²SCAN_gap_with_the_coupling_eV": 0.14, "valence_top_at": "Γ", "conduction_bottom_at": "X", "valence_split_off_energy_eV": 0.067, "valence_spin_splitting_meV": 0, "valence_spin_splitting_coefficient_α_eV_Å": "under 0.05", "conduction_spin_splitting_meV": 0, "conduction_spin_splitting_coefficient_α_eV_Å": "under 0.05"}, "ground_state": {"method": "r²SCAN", "program": "dft", "energy_above_hull_meV_per_atom": 139, "magnetic_order": "none"}, "notes_on_the_results": {"notes": ["Without the coupling, the valence edge at Γ is a threefold level. With it, the edge there is twofold, counting spins, and a fourfold level lies 67 meV lower, which is the split-off energy. The coupling has the reverse of its sign in p orbitals, so papers often give this energy a minus sign.", "Without the coupling, the conduction edge isn't a threefold level that lies clear of the other bands, so it gets no split-off energy.", "Spins at the valence edge: the band's two branches lie within 1 meV of each other. Near Γ they have no splitting that is linear in k, or one with a coefficient under 0.05 eV Å.", "Spins at the conduction edge: the band's two branches lie within 1 meV of each other. Near X they have no splitting that is linear in k, or one with a coefficient under 0.05 eV Å. The fit gives about 0.049, which is too small to be resolved here."]}, "run_times": {"this_property": ["r²SCAN+SOC single point with band energies (4 atoms, 7×7×7 k-mesh, with a search for the band edges over many further k-points): 14 s on 4 vCPUs (AMD EPYC)."]}}